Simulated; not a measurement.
{"formula": "TiIr2Be", "space_group": "Fm-3m", "property": "plasma frequency and Fermi velocity", "method": {"name": "r²SCAN", "program": "The DFT code and BoltzTraP2 26.3.1", "known_error": "In our tests on 28 metals, its plasma frequencies missed the measured ones by 13% in the median and were mostly too high, most of all in the magnets Fe and FeSn, at 1.7 and 2.6 times the measured."}, "caution": "Some of these results are doubtful; see the notes after them.", "structure": {"cell": {"a": 5.919}, "sites": [["Ti", "4a", 0, 0, 0], ["Ir", "8c", 0.25, 0.25, 0.25], ["Be", "4b", 0.5, 0.5, 0.5]], "relaxed_in": "r²SCAN", "starting_structure": "a calculated one from the Open Quantum Materials Database"}, "values": {"plasma_frequency_eV": null, "rms_fermi_velocity_1e5_m_per_s": null, "resistivity_times_mean_free_path_1e-16_ohm_m2": null}, "ground_state": {"method": "r²SCAN", "program": "dft", "energy_above_hull_meV_per_atom": 0, "magnetic_order": "none"}, "notes_on_the_results": {"notes": ["BoltzTraP2 interpolated the bands from 5984 irreducible k-points. The sums over the Fermi surface are at 300 K, without spin–orbit coupling. The plasma frequency is Drude's, unscreened. All electrons are taken to have one mean free path λ, which isn't calculated. Correlations that make electrons heavier are left out. The figures below failed a check, so they are only a guide, and aren't given as values.", "The plasma frequency is 0.52 eV in all directions. The root-mean-square velocity is 3.09 × 10⁵ m/s. On their own k-mesh, these sums have 0.014 states per eV and atom at the Fermi level.", "The resistivity times λ is 645 × 10⁻¹⁶ Ω m² in all directions.", "With under 0.02 states per eV and atom at the Fermi level the sums are unsure, since the k-meshes may miss or misjudge such small pockets of carriers. The valence and conduction bands overlap by next to nothing, if at all, so the number of carriers depends strongly on the temperature.", "The remaining notes are on the crystal's structure and ground state.", "The ground state's bands, in r²SCAN, touch or overlap only slightly, and that functional can close a real gap."]}, "run_times": {"this_property": ["r²SCAN single point with band energies, 9 runs (4 atoms, 1,024 k-points): from 5 s (bands at 56 k-points) to 15 s (bands at 320 k-points) on 4 vCPUs (Intel Xeon), summing to 92 s.", "r²SCAN single point with band energies, 4 runs (4 atoms, 1,024 k-points): from 8 s (bands at 2,168 k-points) to 12 s (bands at 1,995 k-points) on 16 vCPUs (Intel Xeon), summing to 40 s.", "BoltzTraP2, band interpolation and Boltzmann transport, 5 runs (4 atoms, 5 bands): from 7 s (145 irreducible k-points) to 60 s (2,168 irreducible k-points) on 4 vCPUs (Intel Xeon), summing to 94 s.", "BoltzTraP2, band interpolation and Boltzmann transport (4 atoms, 5 bands, 5,984 irreducible k-points): 6.2 min on 32 vCPUs (Intel Xeon).", "Together these used 3.7 vCPU-hours."]}}